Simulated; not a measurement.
{"formula": "Mg2V2O7", "space_group": "P-1", "property": "shifts of the vibrations at Γ with pressure", "method": {"name": "harmonic modes at Γ, from force constants by perturbation theory in r²SCAN, in cells with 2% less and more volume, with the shape and atoms relaxed", "program": "The DFT code, with our own scripts for the modes and their slopes", "known_error": "In our tests on 14 insulators without moments, half of 62 measured slopes, all under 10 cm⁻¹ per GPa, were met within 0.4, and nine in ten within 1.1."}, "notes": ["A Grüneisen parameter is −d ln ν/d ln V, and a slope is that times the frequency over the bulk modulus, both at zero pressure and 0 K.", "In our tests, two codes' Grüneisen parameters differed by up to 0.15 for lines above 170 cm⁻¹, and mostly by up to 0.4 for those from 90 to 150, and none under 90 was compared. For a line near 90 cm⁻¹ that pressure softens fast, they were −5.9 and −4.4.", "Polar modes are taken at their transverse frequencies.", "The cell's angles change too, so the axes' changes needn't add up to the volume's.", "The remaining notes are on the crystal's structure and ground state.", "A real form can lie above another if it is made at high pressure or temperature. DFT can also misrank two forms, as r²SCAN puts rutile above anatase, and hcp Co above bcc.", "In our tests on thirteen oxides of pentavalent V, the gap in r²SCAN was from 13% narrower than the measured one to 30% wider, and more often wider."], "structure": {"cell": {"a": 4.93, "b": 5.407, "c": 10.593, "alpha": 101.01, "beta": 102.38, "gamma": 98.56}, "sites": [["Mg", "2i", 0.012, 0.2896, 0.084], ["Mg", "2i", 0.0738, 0.2869, 0.5832], ["V", "2i", 0.3575, 0.2905, 0.8634], ["V", "2i", 0.4621, 0.1524, 0.3598], ["O", "2i", 0.1325, 0.4599, 0.7863], ["O", "2i", 0.1925, 0.0784, 0.933], ["O", "2i", 0.2095, 0.0543, 0.4379], ["O", "2i", 0.2642, 0.6147, 0.5402], ["O", "2i", 0.2929, 0.5813, 0.0449], ["O", "2i", 0.317, 0.2636, 0.2345], ["O", "2i", 0.3981, 0.1193, 0.7096]], "relaxed_in": "r²SCAN", "starting_structure": "a measured one from the Crystallography Open Database"}, "values": {"highest_mode_slope_cm-1_per_GPa": 2.4, "highest_mode_gruneisen_parameter": 0.19, "least_gruneisen_parameter_of_modes_from_50_cm-1": null, "modes": [{"frequency_cm-1": 69, "symmetry": "Ag", "allowed_in": "Raman", "gruneisen_parameter": null, "slope_cm-1_per_GPa": null, "kinetic_energy_and_motion": "O 57%, V 42%; shifts V₂O₇ groups"}, {"frequency_cm-1": 96, "symmetry": "Au", "allowed_in": "infrared", "gruneisen_parameter": 1.1, "slope_cm-1_per_GPa": 1.3, "kinetic_energy_and_motion": "O 48%, V 30%, Mg 22%; turns V₂O₇ groups"}, {"frequency_cm-1": 108, "symmetry": "Au", "allowed_in": "infrared", "gruneisen_parameter": null, "slope_cm-1_per_GPa": null, "kinetic_energy_and_motion": "O 63%, V 20%, Mg 17%"}, {"frequency_cm-1": 120, "symmetry": "Au", "allowed_in": "infrared", "gruneisen_parameter": null, "slope_cm-1_per_GPa": null, "kinetic_energy_and_motion": "O 71%, Mg 18%; bends V₂O₇ groups"}, {"frequency_cm-1": 122, "symmetry": "Ag", "allowed_in": "Raman", "gruneisen_parameter": 0.2, "slope_cm-1_per_GPa": 0.3, "kinetic_energy_and_motion": "O 60%, V 36%"}, {"frequency_cm-1": 129, "symmetry": "Ag", "allowed_in": "Raman", "gruneisen_parameter": null, "slope_cm-1_per_GPa": null, "kinetic_energy_and_motion": "O 68%, V 27%; bends V₂O₇ groups"}, {"frequency_cm-1": 154, "symmetry": "Ag", "allowed_in": "Raman", "gruneisen_parameter": -0.1, "slope_cm-1_per_GPa": -0.3, "kinetic_energy_and_motion": "O 67%, V 27%"}, {"frequency_cm-1": 164, "symmetry": "Ag", "allowed_in": "Raman", "gruneisen_parameter": 1.7, "slope_cm-1_per_GPa": 3.3, "kinetic_energy_and_motion": "O 69%, V 25%"}, {"frequency_cm-1": 166, "symmetry": "Au", "allowed_in": "infrared", "gruneisen_parameter": null, "slope_cm-1_per_GPa": null, "kinetic_energy_and_motion": "O 72%, V 16%; bends V₂O₇ groups"}, {"frequency_cm-1": 177, "symmetry": "Ag", "allowed_in": "Raman", "gruneisen_parameter": 1.16, "slope_cm-1_per_GPa": 2.4, "kinetic_energy_and_motion": "O 53%, V 24%, Mg 23%"}, {"frequency_cm-1": 178, "symmetry": "Au", "allowed_in": "infrared", "gruneisen_parameter": null, "slope_cm-1_per_GPa": null, "kinetic_energy_and_motion": "O 74%, Mg 18%"}, {"frequency_cm-1": 209, "symmetry": "Ag", "allowed_in": "Raman", "gruneisen_parameter": 1.41, "slope_cm-1_per_GPa": 3.5, "kinetic_energy_and_motion": "Mg 44%, O 39%, V 16%"}, {"frequency_cm-1": 214, "symmetry": "Au", "allowed_in": "infrared", "gruneisen_parameter": 0.34, "slope_cm-1_per_GPa": 0.8, "kinetic_energy_and_motion": "O 85%; bends V₂O₇ groups"}, {"frequency_cm-1": 219, "symmetry": "Au", "allowed_in": "infrared", "gruneisen_parameter": 0.93, "slope_cm-1_per_GPa": 2.4, "kinetic_energy_and_motion": "O 45%, V 35%, Mg 20%"}, {"frequency_cm-1": 227, "symmetry": "Ag", "allowed_in": "Raman", "gruneisen_parameter": 0.74, "slope_cm-1_per_GPa": 2.0, "kinetic_energy_and_motion": "O 35%, Mg 33%, V 31%"}, {"frequency_cm-1": 240, "symmetry": "Au", "allowed_in": "infrared", "gruneisen_parameter": 1.26, "slope_cm-1_per_GPa": 3.6, "kinetic_energy_and_motion": "O 61%, Mg 20%, V 18%; bends V₂O₇ groups"}, {"frequency_cm-1": 242, "symmetry": "Ag", "allowed_in": "Raman", "gruneisen_parameter": 1.94, "slope_cm-1_per_GPa": 5.6, "kinetic_energy_and_motion": "Mg 68%, O 28%"}, {"frequency_cm-1": 250, "symmetry": "Ag", "allowed_in": "Raman", "gruneisen_parameter": 0.91, "slope_cm-1_per_GPa": 2.7, "kinetic_energy_and_motion": "O 55%, Mg 37%"}, {"frequency_cm-1": 263, "symmetry": "Ag", "allowed_in": "Raman", "gruneisen_parameter": 0.84, "slope_cm-1_per_GPa": 2.6, "kinetic_energy_and_motion": "O 53%, Mg 27%, V 20%"}, {"frequency_cm-1": 266, "symmetry": "Au", "allowed_in": "infrared", "gruneisen_parameter": 0.99, "slope_cm-1_per_GPa": 3.1, "kinetic_energy_and_motion": "O 58%, Mg 26%, V 16%; bends V₂O₇ groups"}, {"frequency_cm-1": 282, "symmetry": "Au", "allowed_in": "infrared", "gruneisen_parameter": 1.82, "slope_cm-1_per_GPa": 6.1, "kinetic_energy_and_motion": "Mg 55%, O 35%"}, {"frequency_cm-1": 284, "symmetry": "Ag", "allowed_in": "Raman", "gruneisen_parameter": 1.25, "slope_cm-1_per_GPa": 4.2, "kinetic_energy_and_motion": "O 56%, Mg 31%; bends V₂O₇ groups"}, {"frequency_cm-1": 294, "symmetry": "Au", "allowed_in": "infrared", "gruneisen_parameter": 1.36, "slope_cm-1_per_GPa": 4.8, "kinetic_energy_and_motion": "O 52%, Mg 39%"}, {"frequency_cm-1": 295, "symmetry": "Ag", "allowed_in": "Raman", "gruneisen_parameter": 1.55, "slope_cm-1_per_GPa": 5.4, "kinetic_energy_and_motion": "O 46%, Mg 44%"}, {"frequency_cm-1": 318, "symmetry": "Au", "allowed_in": "infrared", "gruneisen_parameter": 2.21, "slope_cm-1_per_GPa": 8.4, "kinetic_energy_and_motion": "Mg 50%, O 42%; stretches Mg–O"}, {"frequency_cm-1": 322, "symmetry": "Ag", "allowed_in": "Raman", "gruneisen_parameter": 1.67, "slope_cm-1_per_GPa": 6.4, "kinetic_energy_and_motion": "O 62%, Mg 35%; bends V₂O₇ groups"}, {"frequency_cm-1": 331, "symmetry": "Au", "allowed_in": "infrared", "gruneisen_parameter": 0.31, "slope_cm-1_per_GPa": 1.2, "kinetic_energy_and_motion": "O 75%, Mg 15%; bends V₂O₇ groups"}, {"frequency_cm-1": 338, "symmetry": "Ag", "allowed_in": "Raman", "gruneisen_parameter": 1.14, "slope_cm-1_per_GPa": 4.6, "kinetic_energy_and_motion": "O 41%, Mg 38%, V 20%; stretches Mg–O"}, {"frequency_cm-1": 340, "symmetry": "Au", "allowed_in": "infrared", "gruneisen_parameter": 0.95, "slope_cm-1_per_GPa": 3.9, "kinetic_energy_and_motion": "O 65%, Mg 19%, V 16%; bends V₂O₇ groups"}, {"frequency_cm-1": 344, "symmetry": "Ag", "allowed_in": "Raman", "gruneisen_parameter": 0.5, "slope_cm-1_per_GPa": 2.0, "kinetic_energy_and_motion": "O 56%, Mg 35%; bends V₂O₇ groups"}, {"frequency_cm-1": 347, "symmetry": "Au", "allowed_in": "infrared", "gruneisen_parameter": 1.22, "slope_cm-1_per_GPa": 5.0, "kinetic_energy_and_motion": "O 50%, Mg 32%, V 18%; bends V₂O₇ groups"}, {"frequency_cm-1": 349, "symmetry": "Ag", "allowed_in": "Raman", "gruneisen_parameter": 1.42, "slope_cm-1_per_GPa": 5.9, "kinetic_energy_and_motion": "O 85%; bends V₂O₇ groups"}, {"frequency_cm-1": 360, "symmetry": "Ag", "allowed_in": "Raman", "gruneisen_parameter": 0.95, "slope_cm-1_per_GPa": 4.1, "kinetic_energy_and_motion": "O 55%, Mg 31%; bends V₂O₇ groups"}, {"frequency_cm-1": 365, "symmetry": "Au", "allowed_in": "infrared", "gruneisen_parameter": 1.1, "slope_cm-1_per_GPa": 4.8, "kinetic_energy_and_motion": "O 47%, Mg 46%"}, {"frequency_cm-1": 373, "symmetry": "Au", "allowed_in": "infrared", "gruneisen_parameter": 0.89, "slope_cm-1_per_GPa": 4.0, "kinetic_energy_and_motion": "O 60%, V 21%, Mg 19%; bends V₂O₇ groups"}, {"frequency_cm-1": 378, "symmetry": "Ag", "allowed_in": "Raman", "gruneisen_parameter": 0.95, "slope_cm-1_per_GPa": 4.3, "kinetic_energy_and_motion": "O 72%, V 15%; bends V₂O₇ groups"}, {"frequency_cm-1": 382, "symmetry": "Au", "allowed_in": "infrared", "gruneisen_parameter": 1.61, "slope_cm-1_per_GPa": 7.3, "kinetic_energy_and_motion": "O 48%, Mg 46%; stretches Mg–O"}, {"frequency_cm-1": 385, "symmetry": "Au", "allowed_in": "infrared", "gruneisen_parameter": 1.43, "slope_cm-1_per_GPa": 6.5, "kinetic_energy_and_motion": "O 73%, Mg 25%; bends V₂O₇ groups"}, {"frequency_cm-1": 398, "symmetry": "Ag", "allowed_in": "Raman", "gruneisen_parameter": 1.38, "slope_cm-1_per_GPa": 6.5, "kinetic_energy_and_motion": "O 57%, Mg 32%; bends V₂O₇ groups"}, {"frequency_cm-1": 402, "symmetry": "Ag", "allowed_in": "Raman", "gruneisen_parameter": 1.5, "slope_cm-1_per_GPa": 7.2, "kinetic_energy_and_motion": "O 68%, Mg 20%; bends V₂O₇ groups"}, {"frequency_cm-1": 410, "symmetry": "Ag", "allowed_in": "Raman", "gruneisen_parameter": 1.11, "slope_cm-1_per_GPa": 5.4, "kinetic_energy_and_motion": "O 70%, V 16%; bends V₂O₇ groups"}, {"frequency_cm-1": 423, "symmetry": "Ag", "allowed_in": "Raman", "gruneisen_parameter": 1.26, "slope_cm-1_per_GPa": 6.3, "kinetic_energy_and_motion": "O 91%; bends V₂O₇ groups"}, {"frequency_cm-1": 432, "symmetry": "Ag", "allowed_in": "Raman", "gruneisen_parameter": 1.8, "slope_cm-1_per_GPa": 9.2, "kinetic_energy_and_motion": "O 69%, Mg 20%; bends V₂O₇ groups"}, {"frequency_cm-1": 443, "symmetry": "Au", "allowed_in": "infrared", "gruneisen_parameter": 1.88, "slope_cm-1_per_GPa": 9.9, "kinetic_energy_and_motion": "O 80%; bends V₂O₇ groups"}, {"frequency_cm-1": 475, "symmetry": "Ag", "allowed_in": "Raman", "gruneisen_parameter": 1.91, "slope_cm-1_per_GPa": 10.8, "kinetic_energy_and_motion": "O 68%, V 22%; bends V₂O₇ groups"}, {"frequency_cm-1": 476, "symmetry": "Au", "allowed_in": "infrared", "gruneisen_parameter": 1.52, "slope_cm-1_per_GPa": 8.6, "kinetic_energy_and_motion": "O 82%, Mg 15%; bends V₂O₇ groups"}, {"frequency_cm-1": 481, "symmetry": "Au", "allowed_in": "infrared", "gruneisen_parameter": 1.37, "slope_cm-1_per_GPa": 7.9, "kinetic_energy_and_motion": "O 75%, V 21%; bends V₂O₇ groups"}, {"frequency_cm-1": 535, "symmetry": "Au", "allowed_in": "infrared", "gruneisen_parameter": 0.91, "slope_cm-1_per_GPa": 5.8, "kinetic_energy_and_motion": "O 74%, V 23%; stretches Mg–O"}, {"frequency_cm-1": 538, "symmetry": "Ag", "allowed_in": "Raman", "gruneisen_parameter": 1.21, "slope_cm-1_per_GPa": 7.7, "kinetic_energy_and_motion": "O 67%, V 30%; stretches V–O symmetrically"}, {"frequency_cm-1": 680, "symmetry": "Au", "allowed_in": "infrared", "gruneisen_parameter": -0.07, "slope_cm-1_per_GPa": -0.6, "kinetic_energy_and_motion": "O 85%; stretches V–O"}, {"frequency_cm-1": 749, "symmetry": "Ag", "allowed_in": "Raman", "gruneisen_parameter": -0.36, "slope_cm-1_per_GPa": -3.2, "kinetic_energy_and_motion": "O 76%, V 23%; stretches V–O antisymmetrically"}, {"frequency_cm-1": 788, "symmetry": "Ag", "allowed_in": "Raman", "gruneisen_parameter": -0.59, "slope_cm-1_per_GPa": -5.5, "kinetic_energy_and_motion": "O 79%, V 21%; stretches V–O"}, {"frequency_cm-1": 799, "symmetry": "Au", "allowed_in": "infrared", "gruneisen_parameter": -0.39, "slope_cm-1_per_GPa": -3.7, "kinetic_energy_and_motion": "O 63%, V 36%; stretches V–O antisymmetrically"}, {"frequency_cm-1": 811, "symmetry": "Au", "allowed_in": "infrared", "gruneisen_parameter": 0.36, "slope_cm-1_per_GPa": 3.5, "kinetic_energy_and_motion": "O 69%, V 30%; stretches V–O antisymmetrically"}, {"frequency_cm-1": 820, "symmetry": "Au", "allowed_in": "infrared", "gruneisen_parameter": 0.42, "slope_cm-1_per_GPa": 4.1, "kinetic_energy_and_motion": "O 66%, V 34%; stretches V–O antisymmetrically"}, {"frequency_cm-1": 857, "symmetry": "Ag", "allowed_in": "Raman", "gruneisen_parameter": 0.44, "slope_cm-1_per_GPa": 4.5, "kinetic_energy_and_motion": "O 73%, V 26%; stretches V–O antisymmetrically"}, {"frequency_cm-1": 875, "symmetry": "Ag", "allowed_in": "Raman", "gruneisen_parameter": 0.11, "slope_cm-1_per_GPa": 1.1, "kinetic_energy_and_motion": "O 76%, V 23%; stretches V–O antisymmetrically"}, {"frequency_cm-1": 879, "symmetry": "Au", "allowed_in": "infrared", "gruneisen_parameter": 0.29, "slope_cm-1_per_GPa": 3.0, "kinetic_energy_and_motion": "O 95%; stretches V–O"}, {"frequency_cm-1": 888, "symmetry": "Au", "allowed_in": "infrared", "gruneisen_parameter": 0.48, "slope_cm-1_per_GPa": 5.1, "kinetic_energy_and_motion": "O 77%, V 21%; stretches V–O"}, {"frequency_cm-1": 901, "symmetry": "Ag", "allowed_in": "Raman", "gruneisen_parameter": 0.42, "slope_cm-1_per_GPa": 4.5, "kinetic_energy_and_motion": "O 84%, V 15%; stretches V–O"}, {"frequency_cm-1": 922, "symmetry": "Ag", "allowed_in": "Raman", "gruneisen_parameter": 0.65, "slope_cm-1_per_GPa": 7.2, "kinetic_energy_and_motion": "O 83%, V 16%; stretches V–O"}, {"frequency_cm-1": 997, "symmetry": "Au", "allowed_in": "infrared", "gruneisen_parameter": 0.16, "slope_cm-1_per_GPa": 1.9, "kinetic_energy_and_motion": "O 81%, V 19%; stretches V–O"}, {"frequency_cm-1": 1039, "symmetry": "Ag", "allowed_in": "Raman", "gruneisen_parameter": 0.19, "slope_cm-1_per_GPa": 2.4, "kinetic_energy_and_motion": "O 77%, V 22%; stretches V–O antisymmetrically"}], "bulk_modulus_GPa": 84, "percent_change_of_axes_for_1_percent_of_volume": {"a": 0.16, "b": 0.37, "c": 0.47}}, "ground_state": {"method": "r²SCAN", "program": "dft", "energy_above_hull_meV_per_atom": 9, "magnetic_order": "none"}, "notes_on_the_results": {"notes": ["The lines at 69, 108, 120, 129, 166 and 178 cm⁻¹ move too unevenly on the two sides to have a single slope. Squeezing and stretching give Grüneisen parameters of 4.00 and −1.61 at 69 cm⁻¹; 3.46 and 0.15 at 108 cm⁻¹; 2.46 and 0.92 at 120 cm⁻¹; 4.42 and 1.07 at 129 cm⁻¹; 2.47 and 0.64 at 166 cm⁻¹; 2.92 and 1.65 at 178 cm⁻¹. Any other figure for such a line is the mean of the two sides', and counts as no value.", "A separate calculation of its harmonic spectrum, by frozen waves, found no imaginary mode at its own wavevectors.", "The remaining notes are on the crystal's structure and ground state.", "The crystal lies 9 meV per atom above another structure of this formula, a measured one (COD 9009746) in space group P2_1/c."]}, "run_times": {"this_property": ["r²SCAN relaxation in a fixed cell, 11 runs (22 atoms, 168 k-points): from 33 s to 58 s (both of those: 6 steps) on 16 vCPUs (AMD EPYC), summing to 8.5 min.", "r²SCAN DFPT Γ-point phonons with their ground state, 3 runs (22 atoms, 40 k-points): 37 to 56 s each on 16 vCPUs (AMD EPYC), summing to 2.4 min.", "Together these used 2.9 vCPU-hours."]}}